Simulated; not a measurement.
{"formula": "Ni4Ir3Zn", "space_group": "C2/m", "property": "magnetic ground state among collinear orders", "method": {"name": "r²SCAN", "program": "dft", "known_error": "On metals of V to Ni other than oxides and halides in our tests, it told rightly whether a magnet has a net moment or is an antiferromagnet in 82 of 96, made strong magnets' net moments 14% too large on average, and gave moments to 13 of 22 that have no magnetic order. Its competing phases and elements may have used any of our builds. Put on one zero, their energies agreed within 0.13 meV per atom in nine of ten, but about one magnetic run in fifty ended in another state."}, "notes": ["The moments are spins alone, and a site's is that within a sphere whose radius is about 0.4 of its atom's shortest bond.", "A label such as Ni1 counts that element's sites, in the structure's order.", "The values with spin–orbit coupling rest on a further run, with no atom moved and the spins started along c. All the others leave it out.", "Moments that are too large can reverse the polarisation's sign, as they do in iron.", "In our tests r²SCAN made most magnetic metals' net moments too large, a few by over half. A weak moment can be several times too large, and even a large one may not be real."], "caution": "Some of these results are doubtful; see the notes after them.", "structure": {"cell": {"a": 17.033, "b": 2.656, "c": 4.413, "beta": 94.62}, "sites": [["Ni", "4i", 0.1296, 0, 0.3802], ["Ni", "4i", 0.2511, 0, 0.7442], ["Ir", "2a", 0, 0, 0], ["Ir", "4i", 0.3699, 0, 0.1198], ["Zn", "2d", 0, 0.5, 0.5]], "relaxed_in": "r²SCAN", "starting_structure": "a calculated one from the Alexandria database"}, "values": {"magnetic_order": "ferromagnetic", "kind_of_order_is_decided_in_this_method": false, "net_moment_μB_per_formula_unit": 3.37, "magnetisation_T": 0.39, "site_moments_μB": {"Ni1": 0.55, "Ni2": 0.86, "Ir1": 0.08, "Ir2": 0.35}, "spin_polarisation_at_fermi_level_percent": -27, "with_spin_orbit": {"sizes_of_spin_moments_μB": {"Ni": {"from": 0.54, "to": 0.84}, "Ir": {"from": 0.07, "to": 0.33}}, "net_spin_moment_μB_per_formula_unit": 3.26}, "without_it_on_the_same_k_points": {"sizes_of_spin_moments_μB": {"Ni": {"from": 0.57, "to": 0.87}, "Ir": {"from": 0.11, "to": 0.38}}, "net_spin_moment_μB_per_formula_unit": 3.53}, "list_of_orders": [{"order": "parallel spins", "energy_meV_per_magnetic_atom": 0}, {"order": "spins opposed in none of the Ni1–Ni2 pairs at 2.52 Å, none of the Ni2–Ni2 pairs at 2.53 Å, none at 2.62 Å and all of the Ni1–Ni1 pairs at 4.62 Å", "energy_meV_per_magnetic_atom": 4.8}, {"order": "spins opposed in none of the Ni1–Ni2 pairs at 2.52 Å, none of the Ni2–Ni2 pairs at 2.53 Å, all at 2.62 Å and none of the Ni1–Ni1 pairs at 4.62 Å (0.4 to 0.7 μB on Ni and no moment on Ir)", "energy_meV_per_magnetic_atom": 26}]}, "ground_state": {"method": "r²SCAN", "program": "dft", "energy_above_hull_meV_per_atom": 49}, "notes_on_the_results": {"notes": ["By their coarse meshes of k-points, the list's energies can be several meV off.", "The polarisation is averaged over about 0.1 eV, and is negative since it favours the minority spin.", "The magnetic order is undecided, since the lowest states are too close to rank with confidence. One of them has opposed spins and no net moment, and the values are for another.", "This is the lowest state found from 37 collinear starts. The list's distances and energies, per Ni, are from rougher runs with fewer k-points, on the structure relaxed from parallel spins. With the two compared states relaxed and with the full k-points, the best other state lies 3.6 meV per Ni higher. The list leaves out further states, from +28 up."]}}